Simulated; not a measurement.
{"formula": "Rb3TaTeSe3", "space_group": "R3m", "property": "band gap", "method": {"name": "HSE06, without phonons or spin–orbit coupling, but for the values that name the coupling", "program": "dft", "known_error": "In our tests on 150 semiconductors to which it gave 1 to 4 eV, HSE06 missed the measured gap by 0.3 eV on average, and was up to about 1 eV too narrow in ionic ones."}, "notes": ["The change that spin–orbit coupling makes to the gap is from HSE06 made self-consistent with it.", "In our tests on 16 gaps under 4 eV, HSE06 with the coupling was 0.2 eV narrower than measured on average, and it can be 1 eV narrower in an ionic crystal.", "Coordinates of k are in the reciprocal axes of the conventional cell."], "values": {"band_gap_eV": 2.87, "gap_type": "direct", "valence_top_at": "zone-boundary point k = (0, 1, 0.5)", "conduction_bottom_at": "zone-boundary point k = (0, 1, 0.5)", "least_direct_gap_eV": 2.87, "band_gap_with_spin_orbit_eV": 2.69, "least_direct_gap_with_spin_orbit_eV": 2.69}, "structure": {"cell": {"a": 11.108, "c": 8.18}, "sites": [["Rb", "9b", 0.1471, 0.8529, 0], ["Ta", "3a", 0, 0, 0.6173], ["Te", "3a", 0, 0, 0.2903], ["Se", "9b", 0.217, 0.783, 0.3864]], "relaxed_in": "r²SCAN+rVV10", "starting_structure": "a calculated one from the Open Quantum Materials Database"}, "ground_state": {"method": "r²SCAN+rVV10", "program": "dft", "energy_above_hull_meV_per_atom": 32, "band_gap_eV": 2.33, "band_gap_with_spin_orbit_eV": 2.2, "magnetic_order": "none"}, "run_times": {"this_property": ["HSE06 single point with band energies, 2 runs (8 atoms): 13 s (3×3×3 k-mesh, bands at 1 k-point) and 18 s (28 k-points, bands at 2 k-points) on 16 vCPUs (AMD EPYC).", "HSE06+SOC single point with band energies (8 atoms, 3×3×3 k-mesh, bands at 1 k-point): 83 s on 16 vCPUs (AMD EPYC).", "Together these used 30 vCPU-minutes."]}}